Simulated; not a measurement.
{"step": "CH3CH(CH3)N* → CH3C(CH3)N* + H*", "face": "NiAl(100)", "about": "Part of a network of reactions for the thermal atomic layer deposition of NiAl on itself. The slab was cut from the crystal at rev-vdW-DF2's lattice (a = 2.881 Å), and is 8.6 Å thick, with its lowest 57% of atoms held and Al outermost. In rev-vdW-DF2 its surface energy is 26% above that of the lowest face that was tried, (110), at chemical potentials midway between those of the film's equilibria with its two neighbouring solids. In rev-vdW-DF2's tests of this slab with Cl, CO and an adatom, a finer k-mesh than the energies' moved an energy of adsorption by up to 0.02 eV (1.4%), a wider cell (where the site was the same) by 0.007 eV (0.4%), and more held layers by 0.03 eV (1.9%), where the percentages are of those energies' mean size.", "method": "Plane-wave PAW DFT in our DFT code. rev-vdW-DF2 made the structures and vibrations, from starts that learned potentials proposed, and r²SCAN+rVV10, optB88-vdW and RPBE are single points on those structures. optB88-vdW is close kin to rev-vdW-DF2, so their agreement shows little, and RPBE has no dispersion, so it binds large fragments too weakly. A star marks what is adsorbed. Each fragment is alone in its cell on a clean face, where a film that grows is crowded and rough. Energies are electronic, with no zero-point energy unless they say so. The slab is Al48Ni36, with its lowest 48 atoms held, in a cell of 1.00 nm² by 25 Å, with a dipole correction. Its k-mesh is 2×2 shifted for structures and 3×3 shifted for energies, which are extrapolated from a Gaussian smearing of 0.2 eV. Each energy had a search for lower electronic states. rev-vdW-DF2's also tested for a magnet, and the other methods have spin only where it found one. Wavenumbers are with the slab held still, so by the reduced mass the stretch of a bond to one of its atoms is too low, by up to about half where that atom is much the lighter. Reactants and products are each at their lowest found, and apart, from runs that aren't among those timed here. Atoms count as bonded within 1.22 times the sum of their covalent radii plus 0.1 Å, and hollows of different stacking aren't told apart.", "search": "The learned potential PET-MAD began 18 scans and 40 guesses with the bonds half made, and refined the lowest, which it also tried at 24 other places. Another learned potential climbed from 32 copies of the lowest tops. DFT tried 3 of the lowest paths, and a lower one may exist. Moves between sites and conformers are taken to be faster than the step. One calculator jumped between all these structures, which is the likely cause of any warning on its trajectory's energy.", "known_errors": ["Against 15 barriers of small molecules on Ru, Rh, Ir and NiAl, derived from measurements (three are those of functionals that match molecular beams, one of them RPBE), the mean absolute error was 0.41 eV (46% of the mean size) in rev-vdW-DF2, 0.50 (55%) in r²SCAN+rVV10, 0.35 (39%) in optB88-vdW and 0.16 (18%) in RPBE. On average rev-vdW-DF2 put the 7 from the gas 0.56 eV (77%) too low, the 5 splittings on the surface 0.29 eV (31%) too low and the 3 recombinations 0.28 eV (22%) too high. In rev-vdW-DF2, 29 differences between them of over 0.2 eV (0.87 on average) were 58% off, and 86% had the right sign. So rev-vdW-DF2 missed our pass mark (0.2 eV and 25%, with differences under 50% off and 85% right in sign). RPBE met it. Trends between faces are barely tested. No measured case had a halogen, a precursor or a large ligand, or was on Mo or a silicide.", "A random 162 steps were searched again on PET-MAD alone, about three times as hard and from another seed. In rev-vdW-DF2 its top was over 0.1 eV lower (about 14% of a typical barrier) in 24, and that much higher in 11. Only 10 of the lower ones were converged saddles that lead to the products, and those were at most 0.5 eV lower.", "As a test of the program alone, VASP made r²SCAN+rVV10 single points on the same structures for 1099 steps of smaller fragments without spin. Its barriers differed from our DFT code's by a mean 0.004 eV (0.6% of their mean size), and by at most 0.03."], "outcome": "The top is a saddle that was converged on DFT's forces, with a negative curvature along its mode. DFT relaxations from its two sides gave the structures before and after it. Those could stop at 0.05 eV/Å, so either may be a shelf and no true minimum.", "top_above_the_reactants_eV": {"rev-vdW-DF2": 0.17, "r²SCAN+rVV10": 0.13, "optB88-vdW": 0.2, "RPBE": 0.31, "range": "0.18 eV, 89% of their mean size (0.07 eV without RPBE)"}, "reaction_energy_eV": {"rev-vdW-DF2": -0.41, "r²SCAN+rVV10": -0.47, "optB88-vdW": -0.42, "RPBE": -0.45, "range": "0.06 eV, 14% of their mean size (0.06 eV without RPBE)", "signs": "agree"}, "rates": {"about": "By transition-state theory, at kT/h over the highest in free energy of the top and the two sides, with no tunnelling, diffusion or count of equivalent paths. Where two fragments meet, a constant is per site, and is to be multiplied by both coverages. The adsorbate's atoms vibrate harmonically on a rigid slab, with imaginary modes and those under 50 cm⁻¹ raised to that, which understates the entropy of what is loosely bound.", "°C": [200, 300, 400], "forward": {"rev-vdW-DF2_zero_point_change_to_the_top_eV": -0.15, "rev-vdW-DF2_prefactor_over_the_top_at_300_°C_per_s": "1.9e+12", "log10_rate_constant_per_s": {"rev-vdW-DF2": [12.0, 12.1, 12.2], "r²SCAN+rVV10": [12.5, 12.5, 12.5], "optB88-vdW": [11.7, 11.9, 12.0], "RPBE": [10.5, 10.9, 11.2], "range": [2.0, 1.6, 1.3], "range_without_RPBE": [0.8, 0.6, 0.5]}}, "backward": {"rev-vdW-DF2_zero_point_change_to_the_top_eV": -0.01, "rev-vdW-DF2_prefactor_over_the_top_at_300_°C_per_s": "2.4e+11", "log10_rate_constant_per_s": {"rev-vdW-DF2": [5.3, 6.4, 7.1], "r²SCAN+rVV10": [5.2, 6.2, 7.0], "optB88-vdW": [4.9, 6.0, 6.8], "RPBE": [3.4, 4.8, 5.7], "range": [1.9, 1.6, 1.4], "range_without_RPBE": [0.4, 0.4, 0.3]}}}, "in_rev-vdW-DF2": {"apart": {"CH3CH(CH3)N*": "N to 2 Al", "CH3C(CH3)N*": "N to 2 Al", "H*": "H to 1 Al"}, "along_the_path": {"before": {"eV_against_the_top_on_the_structures_mesh": -0.2, "parting_C5–H6_Å": 1.12, "bonded": "N to 2 Al"}, "top": {"eV_against_the_top_on_the_structures_mesh": 0.0, "parting_C5–H6_Å": 1.54, "bonded": "H to 1 Al; N to 2 Al"}, "after": {"eV_against_the_top_on_the_structures_mesh": -0.55, "parting_C5–H6_Å": 3.19, "bonded": "H to 1 Al; N to 2 Al"}}, "at_the_top": {"bonds_to_the_slab_Å": {"H6–Al(s)": [1.77], "N11–Al(s)": [1.91, 1.92]}, "own_bonds_Å": {"C1–C5": 1.51, "C5–C7": 1.52, "C5–N11": 1.35}, "bader_charge_e": -1.67, "bader_charges_e": {"C1": 0.01, "C5": 0.51, "C7": 0.02, "N11": -1.75}, "work_function_eV": {"clean": 4.22, "with_it": 3.74}, "largest_move_of_a_slab_atom_Å": 0.19, "wavenumbers_cm-1": "671i 92 118 126 180 211 231 257 316 449 584 643 802 857 913 969 1029 1063 1201 1229 1339 1353 1394 1407 1413 1430 1451 2900 2917 2961 2974 3013 3021", "structure_Å": "C1 0.00 0.00 3.15; H2 0.72 0.48 2.46; H3 -0.41 0.79 3.80; H4 0.54 -0.73 3.77; C5 -1.14 -0.64 2.38; H6 -0.35 -1.75 1.66; C7 -2.01 -1.57 3.21; H8 -2.71 -2.13 2.57; H9 -1.41 -2.28 3.79; H10 -2.61 -0.96 3.91; N11 -1.74 0.08 1.41; Al(s) -0.17 -2.48 0.06; Al(s) -1.09 1.33 0.11; Al(s) -2.68 -0.83 0.02"}}, "run_times": ["a search for a fragment's poses with the learned potential PET-MAD (95 atoms): 485 s on 16 vCPUs (AMD EPYC).", "a search for a step's saddles with the learned potential PET-MAD (95 atoms): 475 s on 16 vCPUs (Intel Xeon).", "rev-vdW-DF2 search for a saddle and its ends in our DFT code, with the learned potential PET-MAD choosing the steps, 2 runs (95 atoms): 602 to 2,263 s each on 16 vCPUs (Intel Xeon).", "rev-vdW-DF2 relaxation of a slab in our DFT code (84 atoms): 53 s on 16 vCPUs (Intel Xeon).", "rev-vdW-DF2 single point on a slab in our DFT code, with a search for lower electronic states, 3 runs (84 to 95 atoms): 25 to 516 s each on 16 vCPUs (AMD EPYC, Intel Xeon).", "r²SCAN+rVV10 single point on a slab in our DFT code, with a search for lower electronic states, 2 runs (84 to 95 atoms): 141 to 214 s each on 16 vCPUs (Intel Xeon).", "optB88-vdW single point on a slab in our DFT code, with a search for lower electronic states, 2 runs (84 to 95 atoms): 37 to 60 s each on 16 vCPUs (AMD EPYC, Intel Xeon).", "RPBE single point on a slab in our DFT code, with a search for lower electronic states, 2 runs (84 to 95 atoms): 29 to 58 s each on 16 vCPUs (AMD EPYC, Intel Xeon).", "searches for saddles and their ends with a learned potential, and not DFT (95 atoms): 25 s on one shared H100.", "rev-vdW-DF2 force constants of an adsorbate by finite differences in our DFT code, 2 runs (95 atoms): 459 to 804 s each on 16 vCPUs (AMD EPYC, Intel Xeon)."]}